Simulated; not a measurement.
{"formula": "Fe2CuGe2", "space_group": "Pmma", "property": "surface energy and work function", "of": {"face": "(0 1 0)", "terminations": ["CuGe, with Fe2Ge at 1.98 Å beneath it as cut", "Fe2Ge, with CuGe at 1.98 Å beneath it as cut"]}, "method": {"name": "r²SCAN on a slab", "program": "dft", "known_error": "In our r²SCAN tests on four faces of Fe and Ni, work functions were 0.25 to 1.0 eV too low, and Fe's mean surface energy matched measurement; other magnets' are untested."}, "notes": ["The slab was started in the crystal's magnetic order, and no other was tried at the face.", "The surface stress is rough: in our test on one face of a metal, it went from 0.8 to 1.9 N/m with the mesh and the thickness.", "The moments are sizes, for each element's outermost atoms, however deep those lie. Each is within a sphere whose radius is about 0.4 of its atom's shortest bond, so a change in that bond at the face changes the value by that alone.", "The cut breaks 17.6 Fe–Ge (2.46 to 2.52 Å), 11.8 Cu–Ge (2.68 Å) and 11.8 Fe–Cu (2.57 Å) bonds per nm², for the two new faces together.", "The slab's two sides differ, so its energy and stress are their means, and any pair of numbers is in the order of the terminations.", "The slab is bare and stoichiometric. A learned potential (PET-OMat) chose its cut and starting positions, from which r²SCAN relaxed it, with its middle held. A reconstruction may have been missed, and no other thickness was tried.", "The remaining notes are on the crystal's structure and ground state.", "r²SCAN puts the magnetic metals Cr, Fe and Co too low in energy beside many of their compounds, so one that has been made can seem unstable, most of all where that element is among its competing phases.", "r²SCAN can give a metal moments that are too large, or that the real one lacks, and can choose the wrong order."], "caution": "The crystal's structure or ground state is in some doubt; see the notes after the results.", "values": {"mean_surface_energy_J_per_m2": 1.45, "work_function_eV": [4.63, 4.51], "mean_tensile_surface_stress_averaged_over_directions_N_per_m": 1.0, "outer_atoms_move_out_from_slab_middle_A": [{"Cu": -0.06, "Ge": 0.01}, {"Fe": {"least": -0.18, "greatest": 0.13}, "Ge": 0.19}], "moment_within_spheres_of_topmost_atoms_μB": [{"Fe": 2.38}, {"Fe": {"least": 2.41, "greatest": 2.82}}], "their_moment_within_spheres_in_the_crystal_μB": [{"Fe": 2.29}, {"Fe": 2.29}]}, "structure": {"cell": {"a": 4.918, "b": 3.97, "c": 6.92}, "sites": [["Fe", "2a", 0, 0, 0], ["Fe", "2e", 0.25, 0, 0.3447], ["Cu", "2d", 0, 0.5, 0.5], ["Ge", "2e", 0.25, 0, 0.6913], ["Ge", "2f", 0.25, 0.5, 0.1356]], "relaxed_in": "r²SCAN", "starting_structure": "a measured one from the Crystallography Open Database", "slab": {"atoms": 60, "thickness_A": 11.9, "surface_cell": {"a": 4.92, "b": 13.84, "gamma": 90.0}}}, "ground_state": {"method": "r²SCAN", "program": "dft", "energy_above_hull_meV_per_atom": 52, "magnetic_order": "antiferromagnetic"}, "notes_on_the_results": {"notes": ["The remaining notes are on the crystal's structure and ground state.", "Against the structure on which the magnetic orders were first compared, the lowest one's relaxation strains the crystal by up to 2.6% and shifts atoms by up to 0.12 Å."]}, "run_times": {"this_property": ["The learned potential PET-OMat, first guess at the structure, which DFT may not use (20 atoms): 8 s on 4 vCPUs (AMD EPYC).", "The learned potential PET-OMat, screening and relaxations of candidate slabs, 3 runs (at most 96 atoms): from 59 s (1 face) to 4.1 min (11 faces) on 16 vCPUs (AMD EPYC), summing to 6.3 min.", "r²SCAN relaxation in a fixed cell, 6 runs (spin-polarised, cell with vacuum): from 2.1 min (40 atoms, 40 k-points, 5 steps) to 7.3 min (60 atoms, 25 k-points, 5 steps) on 16 vCPUs (AMD EPYC), summing to 27 min.", "r²SCAN single point, 9 runs (spin-polarised): from 76 s (20 atoms, 686 k-points) to 6.1 min (60 atoms, 49 k-points, cell with vacuum) on 16 vCPUs (AMD EPYC), summing to 27 min.", "Together these used 16 vCPU-hours.", "These runs were for 6 cuts of its faces together."]}}